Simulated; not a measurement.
{"formula": "Y3ZrAl8", "space_group": "R3m", "property": "orbital make-up of the electronic states", "method": {"name": "r²SCAN, with Löwdin's projections of the states", "program": "our DFT code", "known_error": "In our tests on 61 crystals, our DFT code and VASP agreed within 0.05 eV on a centre and 1 point on a share nine times in ten, but another choice of orbitals often changes a share by 10 to 60% of itself, and typically moves a centre by 0.1 eV, or by 0.3 for an early metal's d and 0.7 for a metal's p."}, "notes": ["Our DFT code projects the states on free atoms' orbitals, made orthogonal by Löwdin's method, and our own script averages over energy, so counts and shares are approximate.", "A shell's centre is the mean energy of the middle 80% of its filled states, over all its element's atoms, and its marks are the means around their 10% and 90% points. Its count includes its share of the bonds, so a formally empty shell has one too.", "Energies are from the Fermi level, and states are counted down to −17 eV. A shell may have gaps between its marks, so its centre is a mean and needn't be a level. Weight in a distant band can pull a mark far out, and the centre too.", "Densities of states are of both spins, and are converged to about 5%, except beside narrow peaks and in dips. Those at the Fermi level are averaged over about 0.1 eV, so beside a steep edge they take in its tail.", "The rest of the states lies in shells that aren't named, such as most elements' outer s, or in no orbital, as between the atoms. Most metals' empty p shells aren't projected on, so their neighbours' counts and shares take in part of that weight.", "The d shell of Y is wide enough to take in part of the neighbours' states, so its weight in the filled states and at the Fermi level can be too high."], "values": {"filled_shells": {"Y 4d": {"electrons_per_atom": 2.2, "centre_eV": -1.87, "lower_mark_eV": -5.3, "upper_mark_eV": -0.3}, "Zr 4d": {"electrons_per_atom": 3.1, "centre_eV": -1.51, "lower_mark_eV": -4.4, "upper_mark_eV": -0.2}, "Al 3p": {"electrons_per_atom": 2.3, "centre_eV": -3.19, "lower_mark_eV": -7.2, "upper_mark_eV": -0.7}}, "states_at_the_fermi_level_per_eV_per_atom": 0.37, "mean_states_per_eV_per_atom_in_ranges_from_the_fermi_level": {"−1.5 to 0 eV": 0.54, "−0.3 to 0 eV": 0.56, "0 to 0.3 eV": 0.31, "0 to 1.5 eV": 0.46}, "shares_at_the_fermi_level_percent": {"Y 4d": 42, "Al 3p": 25, "Zr 4d": 20, "the rest": 12}, "states_at_the_fermi_level_per_eV_per_atom_of_its_element": {"Y 4d": 0.63, "Zr 4d": 0.9, "Al 3p": 0.14}}, "structure": {"cell": {"a": 5.488, "c": 26.902}, "sites": [["Y", "3a", 0, 0, 0], ["Y", "3a", 0, 0, 0.1256], ["Y", "3a", 0, 0, 0.5013], ["Zr", "3a", 0, 0, 0.6258], ["Al", "3a", 0, 0, 0.3129], ["Al", "3a", 0, 0, 0.8132], ["Al", "9b", 0.1664, 0.8336, 0.8981], ["Al", "9b", 0.1675, 0.8325, 0.3948]], "relaxed_in": "r²SCAN", "starting_structure": "a calculated one from the Alexandria database"}, "ground_state": {"method": "r²SCAN", "program": "our DFT code", "energy_above_hull_meV_per_atom": 17, "magnetic_order": "none"}, "notes_on_the_results": {"notes": ["Within 1.5 eV of the Fermi level the density of states, per eV and atom and averaged over about 0.1 eV, is highest (0.77) at +1.45 eV. Within 1.5 eV of the Fermi level it is lowest (0.27) at +0.40 eV."]}, "run_times": {"this_property": ["Our DFT code, r²SCAN single point with density of states (12 atoms, 8×8×8 k-mesh, 14×14×14 k-mesh for the density of states): 41 s on 16 vCPUs (AMD EPYC)."]}}